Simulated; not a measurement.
{"formula": "Ba3ScPu2O9", "space_group": "P-3m1", "property": "magnetic ground state among collinear orders", "method": {"name": "r²SCAN", "program": "dft", "known_error": "On compounds of Ce, Yb and the actinides in our tests, it told rightly whether a magnet has a net moment or is an antiferromagnet in 29 of 41, and gave moments to 30 of 43 that have no magnetic order."}, "notes": ["The moments are spins alone, and a site's is that within a sphere whose radius is about 0.4 of its atom's shortest bond.", "A label such as O2 counts that element's sites, in the structure's order.", "The values with spin–orbit coupling rest on a further run, with no atom moved and the spins started along c. All the others leave it out. A small change in an actinide's spin doesn't show that the coupling matters little.", "A partly filled 5f shell has several states in r²SCAN, and a calculation can end in one that is up to 0.1 eV per atom above the lowest, with another gap and another ranking of the magnetic orders.", "The moments on plutonium are the spins alone, without the orbital moment, which opposes the spin and is usually as large or larger. The real moments on plutonium, and their order, may be quite different, or they may vanish.", "The fillings of the 5f orbitals in these states weren't compared, so some of the difference between them may not be a coupling of the spins.", "r²SCAN can give a metal moments that are too large, or that the real one lacks, and can choose the wrong order."], "caution": "Some of these results are doubtful; see the notes after them.", "structure": {"cell": {"a": 6.054, "c": 7.445}, "sites": [["Ba", "1a", 0, 0, 0], ["Ba", "2d", "1/3", "2/3", 0.3434], ["Sc", "1b", 0, 0, 0.5], ["Pu", "2d", "1/3", "2/3", 0.826], ["O", "3e", 0.5, 0, 0], ["O", "6i", 0.165, 0.835, 0.6632]], "relaxed_in": "r²SCAN", "starting_structure": "a calculated one from the Alexandria database"}, "values": {"magnetic_order": "antiferromagnetic", "kind_of_order_is_decided_in_this_method": true, "net_moment_μB_per_formula_unit": 0.0, "site_moments_μB": {"Pu": [3.16, -3.16], "O2": [0.03, -0.03]}, "with_spin_orbit": {"sizes_of_spin_moments_μB": {"Pu": 2.98}, "net_spin_moment_μB_per_formula_unit": 0.0}, "without_it_on_the_same_k_points": {"sizes_of_spin_moments_μB": {"Pu": 3.17}, "net_spin_moment_μB_per_formula_unit": 0.09}, "list_of_orders_from_another_structure_or_filling": [{"order": "the ground state's order (spins opposed in all of the Pu–Pu pairs at 4.35 Å and all at 5.99 Å)", "energy_meV_per_magnetic_atom": -56}, {"order": "spins opposed in 2/3 of the Pu–Pu pairs at 4.35 Å and 1/3 at 5.99 Å", "energy_meV_per_magnetic_atom": -43}, {"order": "spins opposed in 2/3 of the Pu–Pu pairs at 4.35 Å and 2/3 at 5.99 Å", "energy_meV_per_magnetic_atom": -42}, {"order": "spins opposed in 1/3 of the Pu–Pu pairs at 4.35 Å and 1/3 at 5.99 Å", "energy_meV_per_magnetic_atom": -32}, {"order": "parallel spins", "energy_meV_per_magnetic_atom": 0}]}, "ground_state": {"method": "r²SCAN", "program": "dft", "energy_above_hull_meV_per_atom": 20}, "notes_on_the_results": {"notes": ["By their coarse meshes of k-points, the list's energies can be several meV off.", "Spins are opposed in all of the Pu–Pu pairs at 4.35 Å and in all at 5.98 Å. The spins form alternating (001) layers, 2.6 to 4.9 Å apart. The pairs that O bridges at over 140° are Pu–O–Pu at 4.35 Å (180°), all opposed.", "This is the lowest state found from 12 collinear starts. The list's distances and energies, per Pu, are from rougher runs with fewer k-points, on the structure to which parallel spins first relaxed. With the two compared states relaxed and with the full k-points, this state lies 22 meV per Pu below parallel spins. The list leaves out further states, from −32 up.", "Parallel spins gain 67 meV per Pu on leaving the crystal's symmetry, under which the electrons share a degenerate level's orbitals equally. That comes from filling some of those orbitals rather than others, together with the distortion, and mostly from the filling if the atoms hardly move. The comparison of the orders allows for it.", "Spin–orbit coupling, which the search of orders leaves out, splits an f shell's levels by itself, so the real crystal may gain nothing by distorting.", "The list is from before parallel spins gained 67 meV per Pu, so its differences hold much of that gain, and aren't couplings of the spins.", "The ground state's Fermi level lies less than 0.1 eV above a gap of about 0.7 eV, with 1 electron between them for every 15 atoms, and less than 0.1 eV below a gap of about 1.0 eV, with 1 hole between them for every 15 atoms. r²SCAN puts the filled 5f levels of plutonium too high and the empty ones too low, which can close a gap. Such salts are usually insulators, so the real crystal may well have a gap."]}}